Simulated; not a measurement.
{"material": "amorphous In₉₂Mg₈ oxide", "family": "amorphous oxide semiconductors", "design": {"base": "In", "second": "Mg", "second_percent": 8, "third": null, "third_percent": 0, "fourth": null, "fourth_percent": 0}, "nominal_atomic_percent": {"In": 37.4, "Mg": 3.25, "O": 59.35}, "method": "One cell of this glass, which learned potentials quenched from the melt and DFT then relaxed. One cell's values scatter about the glass's. Springs kept the hot anions from pairing. So fast a quench leaves more disorder than a real glass has, and the composition may really crystallise or unmix. VASP then calculated the cells in r²SCAN+rVV10 at one k-point, without spin. A cell counts as relaxed if no force is over 0.15 eV/Å. A learned potential proposes how the ions follow a strain or a field, and directions in which it slides are pinned. That can leave one cell's modulus a fifth too high. The moduli are Voigt's averages, an upper bound. Neighbours are counted within 1.32 times the cation's usual distance to its three nearest anions, and their means are over the cations. The mean bond length averages each kind of bond's median. The formation energy is from the elements' crystals and molecules, whose runs had their own cutoff and k-meshes, with no correction. The electrons' responses are plain r²SCAN's. ε∞ is from our DFT code, by perturbation theory on a 3×3×3 mesh, with the cells as VASP had relaxed them. The ions' part of κ is VASP's, with Born charges from a finite field at one k-point. The spectrum is VASP's, of independent electrons on a 3×3×3 mesh, with the empty bands raised by HSE06's shift. Tauc's line is fitted where α is 30,000 to 200,000 per cm, and no gap is given where it ends well below the cells' lowest transitions. The index is at 633 nm, from our DFT code's ε∞, with that spectrum's dispersion.", "check_against_measurements": {"summary": "Against measurements on dense films and bulk glasses of oxides and oxynitrides, this method's mean error, and its root-mean-square error in a change, were: density 1% low and 5% (45 cases); Young's modulus 18% low and 21% (29 cases); index 1% high and 3% (34 cases); dielectric constant κ 3% low and 37% (76 cases); Tauc gap 13% low and 23% (31 cases, and 1 with no value). Over amorphous materials of all sorts, they were 1% high and 2% for 50 bond lengths, and 1% high and 13% for 53 coordination numbers. No formation energy or thermal conductivity was compared. Those cases had ε∞ from VASP's finite field at one k-point, so the index and κ with our DFT code's ε∞ haven't been compared with measurements.", "properties": {"density": {"bar": "met", "least_change_taken_as_resolved": "12%"}, "Young's modulus": {"bar": "missed, with an error in a change of 21% (23% among films), against a bar of 11% and 64% for predicting no change", "least_change_taken_as_resolved": "26%"}, "refractive index": {"bar": "missed, with an error in a change of 4.1% among films, against a bar of 3.5% and 19% for predicting no change", "least_change_taken_as_resolved": "7%"}, "dielectric constant κ": {"bar": "missed, with an error in a change of 37% (45% among films), against a bar of 15% and 90% for predicting no change", "least_change_taken_as_resolved": "57%"}, "mean bond length": {"bar": "missed, with an error in a change of 2.7% among films, against a bar of 2% and 22% for predicting no change", "least_change_taken_as_resolved": "4%"}, "mean coordination number": {"bar": "missed, with an error in a change of 13% (15% among films), against a bar of 10% and 69% for predicting no change", "least_change_taken_as_resolved": "17%"}}}, "atoms_in_the_cell": {"In": 38, "Mg": 4, "O": 61}, "density_g_per_cm3": 6.622, "youngs_modulus_gpa": 117.664, "mean_coordination": 5.595, "mean_bond_length_angstrom": 2.154, "formation_energy_ev_per_atom": -1.879, "static_dielectric_constant": 15.42, "refractive_index": 2.154, "bulk_modulus_gpa": 123.284, "shear_modulus_gpa": 43.874, "electronic_dielectric_constant": 4.367, "hse06_gap_between_levels_at_gamma_ev": 2.371, "failures": [], "structure_from_the_learned_potential": {"cubic_cell_side_angstrom": 11.106, "positions_angstrom": {"In": [[2.116, 0.732, 8.732], [8.07, 10.542, 6.206], [1.631, 4.091, 8.064], [7.781, 2.102, 8.048], [6.641, 4.776, 10.1], [3.513, 5.992, 2.763], [8.93, 1.91, 0.722], [3.059, 0.091, 3.128], [7.04, 7.546, 7.446], [5.741, 2.836, 2.055], [10.214, 4.267, 10.289], [0.451, 3.468, 2.814], [8.484, 5.284, 1.725], [1.061, 1.056, 0.715], [6.37, 0.045, 3.232], [10.546, 2.369, 6.392], [4.244, 10.862, 0.229], [1.356, 6.208, 0.108], [6.517, 7.929, 1.741], [2.064, 9.537, 5.911], [10.579, 9.408, 7.596], [9.259, 7.417, 10.116], [4.985, 1.692, 6.055], [4.524, 7.488, 10.216], [3.234, 3.753, 0.278], [9.191, 4.994, 7.095], [6.753, 5.794, 4.504], [1.239, 6.105, 5.395], [9.2, 7.905, 4.464], [7.422, 10.237, 9.725], [1.488, 9.258, 10.55], [3.133, 3.075, 4.207], [10.448, 11.061, 3.885], [4.534, 5.004, 7.458], [0.91, 8.258, 3.033], [8.193, 2.566, 4.001], [4.958, 8.324, 4.962], [4.813, 10.376, 8.124]], "Mg": [[10.337, 1.289, 9.185], [9.123, 9.885, 1.525], [4.773, 2.278, 9.432], [1.388, 7.033, 8.287]], "O": [[9.436, 3.426, 8.507], [9.886, 9.584, 5.594], [1.394, 10.118, 4.03], [3.963, 1.219, 7.851], [5.577, 6.453, 6.152], [4.677, 9.969, 3.762], [8.015, 6.869, 3.067], [6.499, 0.542, 7.098], [6.98, 8.797, 5.604], [5.324, 6.938, 3.32], [10.918, 6.742, 4.03], [6.208, 3.394, 8.44], [1.082, 10.691, 7.267], [5.455, 6.113, 8.986], [2.325, 10.468, 1.191], [5.007, 8.835, 0.57], [7.045, 4.257, 3.158], [5.958, 8.78, 8.86], [1.28, 4.292, 0.938], [2.632, 7.393, 4.091], [9.557, 3.563, 2.479], [9.443, 0.819, 7.363], [10.761, 2.368, 10.853], [0.784, 2.224, 8.06], [2.499, 7.493, 9.786], [8.313, 6.207, 8.676], [5.317, 3.384, 0.041], [10.114, 9.152, 2.969], [5.676, 0.364, 9.895], [0.505, 11.058, 10.014], [6.028, 1.893, 4.256], [7.385, 9.662, 2.341], [3.959, 9.224, 6.569], [2.52, 5.752, 7.1], [3.438, 3.914, 9.095], [1.825, 4.651, 3.925], [8.378, 0.46, 4.372], [0.074, 4.527, 6.475], [8.494, 3.23, 6.007], [2.91, 1.703, 10.648], [10.229, 0.452, 1.7], [11.042, 8.21, 9.273], [4.353, 3.69, 5.852], [0.992, 7.985, 1.027], [10.06, 6.021, 0.367], [8.464, 0.979, 9.904], [8.482, 9.045, 11.028], [7.058, 6.36, 0.429], [0.605, 5.418, 9.325], [4.736, 0.887, 1.936], [0.88, 7.916, 6.615], [10.853, 1.969, 4.418], [3.497, 5.977, 0.67], [8.352, 6.425, 5.861], [3.198, 10.138, 9.55], [8.485, 9.269, 8.054], [4.04, 3.941, 2.532], [1.865, 1.928, 2.498], [8.255, 3.871, 0.031], [7.442, 1.637, 2.06], [3.227, 1.183, 4.943]]}}, "structure_relaxed_by_dft": {"cubic_cell_side_angstrom": 11.088, "positions_angstrom": {"In": [[2.114, 0.734, 8.718], [8.047, 10.509, 6.193], [1.637, 4.085, 8.039], [7.765, 2.087, 8.032], [6.642, 4.772, 10.068], [3.512, 5.988, 2.756], [8.915, 1.906, 0.723], [3.053, 0.094, 3.128], [7.018, 7.522, 7.439], [5.741, 2.837, 2.037], [10.19, 4.265, 10.266], [0.449, 3.484, 2.809], [8.467, 5.28, 1.715], [1.064, 1.062, 0.716], [6.356, 0.049, 3.242], [10.532, 2.351, 6.382], [4.238, 10.847, 0.235], [1.352, 6.2, 0.094], [6.511, 7.923, 1.737], [2.062, 9.519, 5.895], [10.559, 9.414, 7.587], [9.248, 7.408, 10.09], [4.974, 1.698, 6.054], [4.519, 7.469, 10.203], [3.233, 3.753, 0.275], [9.185, 4.979, 7.078], [6.75, 5.785, 4.491], [1.249, 6.099, 5.387], [9.209, 7.877, 4.453], [7.408, 10.215, 9.715], [1.489, 9.245, 10.53], [3.129, 3.06, 4.184], [10.432, 11.042, 3.881], [4.527, 4.998, 7.446], [0.923, 8.255, 3.017], [8.189, 2.564, 3.996], [4.926, 8.293, 4.957], [4.806, 10.354, 8.111]], "Mg": [[10.32, 1.296, 9.174], [9.111, 9.872, 1.521], [4.77, 2.275, 9.42], [1.38, 7.028, 8.267]], "O": [[9.418, 3.404, 8.493], [9.865, 9.566, 5.584], [1.387, 10.113, 4.021], [3.961, 1.219, 7.845], [5.567, 6.424, 6.135], [4.664, 9.957, 3.777], [8.009, 6.863, 3.058], [6.487, 0.532, 7.095], [6.94, 8.782, 5.608], [5.317, 6.926, 3.311], [10.921, 6.722, 4.006], [6.193, 3.388, 8.403], [1.083, 10.687, 7.244], [5.455, 6.108, 8.958], [2.314, 10.448, 1.201], [4.987, 8.824, 0.58], [7.038, 4.252, 3.148], [5.949, 8.759, 8.853], [1.277, 4.29, 0.937], [2.646, 7.4, 4.099], [9.541, 3.567, 2.475], [9.436, 0.796, 7.353], [10.747, 2.371, 10.84], [0.783, 2.221, 8.046], [2.497, 7.482, 9.763], [8.301, 6.17, 8.67], [5.32, 3.381, 0.027], [10.104, 9.133, 2.96], [5.672, 0.364, 9.885], [0.501, 11.041, 9.995], [6.019, 1.903, 4.262], [7.37, 9.661, 2.333], [3.945, 9.187, 6.578], [2.521, 5.76, 7.091], [3.433, 3.912, 9.088], [1.835, 4.657, 3.912], [8.367, 0.46, 4.375], [0.079, 4.512, 6.452], [8.475, 3.218, 6.005], [2.91, 1.696, 10.638], [10.221, 0.456, 1.698], [11.028, 8.204, 9.259], [4.298, 3.68, 5.857], [0.985, 7.972, 1.018], [10.045, 6.018, 0.366], [8.448, 0.973, 9.891], [8.452, 9.016, 11.025], [7.027, 6.345, 0.428], [0.594, 5.408, 9.292], [4.727, 0.893, 1.942], [0.86, 7.909, 6.597], [10.823, 1.976, 4.401], [3.495, 5.974, 0.663], [8.347, 6.418, 5.856], [3.194, 10.121, 9.534], [8.474, 9.233, 8.056], [4.043, 3.941, 2.52], [1.864, 1.935, 2.503], [8.238, 3.859, 0.033], [7.433, 1.63, 2.065], [3.217, 1.171, 4.951]]}}, "run_times": ["r²SCAN response to a field in our DFT code, 4 runs (101 to 103 atoms): 27 to 33 s each on one H100."]}